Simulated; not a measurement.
{"material": "amorphous SiO₂/largely crystalline HfO₂ with an oxide layer of Zr, at 3.6×10¹⁴ cations/cm²", "family": "thinner and thicker dipole layers between amorphous silica and largely crystalline hafnia", "design": {"dopant": "Zr", "codopant": null, "share": 50, "cations": 4}, "added_cations_1e14_per_cm2": {"Zr": 3.63}, "method": "Learned potentials made this structure. NEP89 quenched the two films, and PET-MAD relaxed them, and then, with every mass set to 25 u, melted the middle of the stack at 5000 K, held it at 3200 K for 4.5 ps, cooled it to 1400 K in 9 ps and then to 100 K, and relaxed it. r²SCAN at 500 eV (PAW, Γ point, dipole correction) then relaxed it for up to 12 steps, towards 0.12 eV/Å. Atoms tagged 0 stayed where the potentials put them, and those tagged 2 moved as one body. The undoped stacks' and crystalline oxides' values were calculated beforehand in the DFT code, with the same PAW files. A threshold shift is the vacuum step of a blank, which is the same stack with a layer of HfO₂, less this stack's. The blank's layer has as many cations as this one. What HSE06 adds to the blank is taken from a blank with eight. No cell was tested for whether bonds still join the silica to the hafnia.", "check_against_measurements": "At this dose the method failed its check. With La, Al and Y, mean shifts from the blank were 0.165 V off, where predicting no shift gives 0.166, though the three came out in the measured order. From the stack with no layer, which wasn't the check's zero, they were 0.05 V off. The measured values were interpolated or scaled from other doses, and the other elements and quantities are unchecked at this one. No measured shift was compared for Zr.", "limits": "There is no silicon channel, gate metal or fixed charge, and the layer was put at the interface by hand. The potentials have no explicit long-range electrostatics. PET-MAD's energies favour large dipoles more than r²SCAN's do, so it probably exaggerates differences between layers. The slab's free faces can set its gap. The melt's height is fixed by an assumed volume for each oxide, which the added thickness mostly repeats.", "note": "This is one small glass. Its step scatters from glass to glass by 0.6 to 1.2 V, depending on the layer, so only the mean of many is a prediction. A state's shares are as the DFT code divides it among the atoms, and another division would give other shares.", "zero_of_the_shifts": "The blank only adds HfO₂ to HfO₂, which should shift nothing, yet its vacuum step lies 0.21 ± 0.05 V from that of the stack with no layer, for an unknown cause. So the zero of these shifts is unsure by about that much, and those from the blank were mostly more negative than the measured ones. This layer's mean shift is negative from the blank and positive from the stack with no layer, so the calculation doesn't show which way it moves a threshold.", "threshold_shift_of_all_cells_V": {"mean": -0.005, "standard_error": 0.066, "cells": 126, "mean_from_the_stack_with_no_layer": 0.207}, "r2SCAN": {"vacuum_step_hafnia_less_silica_eV": -1.732, "slab_gap_eV": 3.923, "highest_filled_state_shares": {"Si": 0.01, "O": 0.93, "Hf": 0.05, "Zr": 0.01}, "lowest_empty_state_shares": {"Si": 0.0, "O": 0.39, "Hf": 0.54, "Zr": 0.08}, "threshold_shift_V": 0.146, "largest_force_left_eV_per_angstrom": 0.082, "dopants": {"Zr": {"effective_coordination_number": 4.86, "oxygen_bond_angstrom": 2.071, "share_of_its_oxygens_on_Si": 0.28, "share_of_its_oxygens_on_Hf": 0.83}}, "Si_O_Si_bridges": 44, "oxygens_on_one_Si": 8, "O_O_bonds": 0}, "structure_from_the_learned_potentials": {"cell_angstrom": [10.5, 10.5, 28.0], "elements": "Si Si Si Si O Si O O O O O O O O Si O Si O O O O Si Si O Si O Si Si O Si O Si O O Si O O Si Si O Si O O O Si O Si O O O O O O O O Si O O O Si O O O O O O Si O O O Si O O O O Hf Hf Hf O O Hf O Hf O Hf O O Hf O O Hf Hf O O Hf Hf O O Hf Hf O O O O Hf O O Hf O Hf O O Hf O O O O O O O Hf O O O O Hf Hf O O O O O Hf Hf O O O O O O O O Hf Hf O O O Zr O O Zr O Zr Zr O O", "tags": "101101010100101010011001100100000010100100011100110111110010110101011110122222222111122111122121111111221112212121212212111211212211122212122222111111111111", "positions_angstrom": [[7.205, 0.022, 13.998], [0.029, 0.477, 6.34], [4.375, 1.312, 11.056], [1.45, 1.141, 10.039], [0.359, 4.674, 5.7], [9.523, 2.621, 11.188], [9.82, 3.483, 7.723], [9.062, 1.146, 11.687], [0.684, 6.24, 7.91], [7.134, 10.131, 12.42], [0.181, 1.954, 5.688], [3.672, 9.9, 7.992], [10.033, 7.389, 10.293], [10.15, 7.222, 5.711], [4.533, 3.916, 9.594], [7.643, 7.976, 5.789], [10.338, 6.113, 9.319], [6.54, 6.491, 7.587], [8.519, 3.264, 5.42], [4.9, 10.457, 10.3], [9.73, 6.258, 12.864], [5.299, 6.483, 8.599], [2.772, 0.63, 7.39], [9.494, 0.266, 17.087], [8.47, 10.148, 11.492], [7.267, 3.893, 7.642], [9.726, 9.904, 8.861], [2.132, 4.996, 11.183], [4.418, 3.445, 8.091], [9.18, 8.419, 6.216], [9.658, 9.838, 5.54], [4.358, 3.107, 6.521], [4.987, 6.878, 5.509], [2.139, 1.494, 8.618], [9.624, 4.782, 13.634], [1.559, 10.446, 6.548], [3.297, 8.812, 13.003], [0.732, 6.16, 6.28], [6.57, 6.749, 5.999], [5.175, 7.994, 9.226], [3.713, 6.039, 6.171], [9.44, 8.628, 7.835], [3.912, 6.239, 7.775], [5.055, 2.582, 10.301], [4.174, 9.262, 9.45], [2.858, 6.403, 11.59], [8.556, 4.02, 8.597], [9.779, 0.637, 7.784], [4.88, 1.694, 12.53], [2.006, 4.061, 12.493], [2.232, 6.563, 5.778], [0.483, 2.334, 10.532], [5.451, 5.274, 9.68], [9.219, 8.893, 12.211], [8.54, 3.188, 9.999], [10.097, 7.568, 11.929], [7.074, 5.351, 5.349], [8.817, 5.601, 8.92], [9.556, 3.675, 12.424], [9.993, 3.36, 6.111], [0.72, 5.208, 10.365], [2.724, 1.128, 11.074], [3.708, 4.437, 5.823], [0.563, 10.243, 9.796], [3.584, 1.677, 6.432], [2.436, 5.227, 16.957], [7.146, 3.866, 6.017], [3.068, 4.251, 10.124], [2.934, 8.701, 10.351], [8.451, 9.907, 9.883], [2.606, 8.004, 11.793], [5.812, 2.971, 5.787], [0.606, 2.794, 18.63], [0.695, 6.629, 22.598], [7.698, 6.628, 22.591], [4.198, 0.01, 21.121], [5.947, 2.674, 22.221], [7.698, 0.012, 21.122], [5.948, 4.145, 20.828], [9.45, 6.673, 20.636], [9.447, 2.674, 22.228], [6.33, 8.226, 17.544], [4.385, 9.41, 17.473], [7.649, 2.832, 18.322], [0.668, 9.298, 17.415], [5.949, 6.672, 20.636], [9.448, 4.145, 20.837], [4.972, 1.926, 14.445], [0.645, 9.807, 15.32], [4.182, 5.373, 18.903], [7.72, 9.576, 17.098], [7.698, 5.259, 21.118], [7.694, 3.822, 22.648], [0.707, 5.396, 18.882], [0.698, 5.261, 21.124], [7.745, 3.995, 16.374], [4.196, 2.696, 18.167], [7.684, 5.889, 19.055], [0.629, 4.156, 17.068], [2.365, 1.565, 18.373], [4.133, 8.879, 15.64], [6.029, 2.834, 16.091], [2.444, 1.425, 20.639], [2.446, 9.398, 20.837], [9.388, 1.698, 18.517], [5.727, 0.125, 14.549], [0.708, 0.265, 18.966], [0.696, 0.012, 21.124], [5.949, 1.422, 20.638], [5.828, 6.558, 18.538], [2.444, 6.676, 20.64], [9.495, 2.685, 16.459], [4.198, 5.26, 21.12], [0.587, 1.696, 13.915], [4.199, 6.626, 22.594], [5.957, 0.249, 17.13], [9.447, 9.396, 20.832], [4.198, 3.819, 22.647], [4.211, 0.346, 19.042], [5.948, 9.394, 20.831], [5.961, 1.653, 18.512], [7.739, 0.249, 18.962], [9.328, 5.224, 17.09], [0.697, 1.379, 22.599], [8.005, 1.441, 14.201], [9.54, 6.63, 18.557], [2.447, 2.674, 22.224], [9.207, 8.232, 17.403], [7.696, 9.07, 22.649], [0.694, 9.072, 22.649], [0.699, 7.918, 18.941], [2.531, 10.464, 17.16], [2.371, 6.752, 18.422], [2.446, 7.924, 22.225], [4.198, 9.069, 22.648], [0.698, 3.822, 22.651], [1.992, 7.918, 16.826], [7.698, 1.379, 22.598], [3.149, 1.154, 14.569], [4.197, 1.377, 22.593], [2.448, 4.146, 20.835], [9.447, 1.425, 20.642], [5.948, 7.922, 22.221], [9.446, 7.923, 22.222], [8.293, 4.617, 14.568], [6.027, 5.265, 16.935], [1.068, 8.079, 12.291], [2.658, 9.674, 14.702], [3.877, 3.717, 14.857], [1.96, 2.686, 16.513], [4.24, 4.2, 16.812], [8.099, 9.646, 15.086], [1.942, 3.088, 14.222], [9.761, 0.944, 15.09], [0.396, 4.459, 14.718], [4.097, 7.869, 18.688]]}, "structure_after_r2SCAN": {"cell_angstrom": [10.5, 10.5, 28.0], "elements": "Si Si Si Si O Si O O O O O O O O Si O Si O O O O Si Si O Si O Si Si O Si O Si O O Si O O Si Si O Si O O O Si O Si O O O O O O O O Si O O O Si O O O O O O Si O O O Si O O O O Hf Hf Hf O O Hf O Hf O Hf O O Hf O O Hf Hf O O Hf Hf O O Hf Hf O O O O Hf O O Hf O Hf O O Hf O O O O O O O Hf O O O O Hf Hf O O O O O Hf Hf O O O O O O O O Hf Hf O O O Zr O O Zr O Zr Zr O O", "tags": "101101010100101010011001100100000010100100011100110111110010110101011110122222222111122111122121111111221112212121212212111211212211122212122222111111111111", "positions_angstrom": [[6.714, -0.162, 13.647], [0.029, 0.477, 6.34], [4.262, 1.295, 11.086], [1.389, 1.141, 10.014], [0.359, 4.674, 5.7], [9.38, 2.578, 11.132], [9.82, 3.483, 7.723], [8.859, 1.143, 11.759], [0.684, 6.24, 7.91], [6.88, 10.033, 12.072], [0.181, 1.954, 5.688], [3.672, 9.9, 7.992], [10.074, 7.435, 10.245], [10.15, 7.222, 5.711], [4.492, 3.913, 9.594], [7.643, 7.976, 5.789], [10.325, 6.124, 9.292], [6.54, 6.491, 7.587], [8.519, 3.264, 5.42], [4.749, 10.43, 10.331], [9.564, 6.311, 12.741], [5.299, 6.483, 8.599], [2.772, 0.63, 7.39], [8.987, 0.375, 16.641], [8.327, 10.144, 11.376], [7.267, 3.893, 7.642], [9.726, 9.904, 8.861], [2.038, 4.96, 11.117], [4.418, 3.445, 8.091], [9.18, 8.419, 6.216], [9.658, 9.838, 5.54], [4.358, 3.107, 6.521], [4.987, 6.878, 5.509], [2.139, 1.494, 8.618], [9.372, 4.823, 13.454], [1.559, 10.446, 6.548], [3.24, 8.85, 12.767], [0.732, 6.16, 6.28], [6.57, 6.749, 5.999], [5.159, 7.988, 9.246], [3.713, 6.039, 6.171], [9.44, 8.628, 7.835], [3.912, 6.239, 7.775], [4.947, 2.567, 10.334], [4.112, 9.228, 9.432], [2.697, 6.389, 11.54], [8.556, 4.02, 8.597], [9.779, 0.637, 7.784], [4.742, 1.656, 12.567], [1.874, 4.014, 12.395], [2.232, 6.563, 5.778], [0.336, 2.262, 10.494], [5.425, 5.265, 9.684], [9.12, 8.943, 12.116], [8.421, 3.109, 9.928], [10.01, 7.621, 11.876], [7.074, 5.351, 5.349], [8.817, 5.601, 8.92], [9.354, 3.712, 12.267], [9.993, 3.36, 6.111], [0.626, 5.156, 10.32], [2.603, 1.144, 11.104], [3.708, 4.437, 5.823], [0.536, 10.22, 9.81], [3.584, 1.677, 6.432], [2.018, 5.278, 16.549], [7.146, 3.866, 6.017], [3.008, 4.267, 10.058], [2.794, 8.617, 10.182], [8.395, 9.974, 9.782], [2.496, 7.99, 11.656], [5.812, 2.971, 5.787], [0.151, 2.903, 18.239], [0.203, 6.756, 22.165], [7.206, 6.756, 22.158], [3.706, 0.137, 20.687], [5.455, 2.802, 21.788], [7.206, 0.139, 20.689], [5.456, 4.272, 20.395], [8.958, 6.801, 20.202], [8.955, 2.801, 21.794], [5.83, 8.419, 17.21], [3.937, 9.521, 17.096], [7.269, 3.002, 18.063], [0.127, 9.394, 16.989], [5.457, 6.8, 20.202], [8.956, 4.272, 20.404], [4.8, 1.622, 14.503], [0.124, 9.925, 14.927], [3.734, 5.495, 18.486], [7.227, 9.704, 16.654], [7.206, 5.387, 20.685], [7.202, 3.949, 22.215], [0.252, 5.519, 18.464], [0.206, 5.389, 20.69], [7.355, 4.15, 16.086], [3.698, 2.814, 17.855], [7.203, 6.001, 18.61], [0.213, 4.246, 16.66], [1.897, 1.622, 17.99], [3.507, 8.706, 15.415], [5.672, 2.894, 16.075], [1.952, 1.552, 20.205], [1.954, 9.525, 20.404], [8.952, 1.816, 18.097], [5.247, -0.343, 14.169], [0.168, 0.384, 18.55], [0.204, 0.139, 20.691], [5.457, 1.549, 20.205], [5.351, 6.693, 18.113], [1.952, 6.803, 20.207], [9.012, 2.768, 16.067], [3.706, 5.388, 20.686], [0.2, 1.718, 13.636], [3.707, 6.754, 22.16], [5.409, 0.455, 16.552], [8.955, 9.524, 20.399], [3.706, 3.947, 22.213], [3.776, 0.462, 18.614], [5.456, 9.521, 20.398], [5.539, 1.833, 18.048], [7.187, 0.372, 18.474], [8.92, 5.334, 16.713], [0.205, 1.507, 22.166], [7.161, 1.396, 14.077], [9.075, 6.756, 18.15], [1.955, 2.801, 21.791], [8.653, 8.363, 17.058], [7.204, 9.198, 22.215], [0.202, 9.199, 22.216], [0.226, 8.05, 18.549], [2.017, 10.446, 16.854], [1.861, 6.859, 17.958], [1.954, 8.052, 21.792], [3.706, 9.196, 22.214], [0.206, 3.949, 22.218], [1.259, 7.881, 16.311], [7.206, 1.506, 22.164], [2.831, 0.988, 14.382], [3.705, 1.505, 22.16], [1.956, 4.274, 20.402], [8.955, 1.552, 20.208], [5.456, 8.05, 21.788], [8.954, 8.05, 21.788], [7.962, 4.692, 14.27], [5.578, 5.43, 16.501], [0.983, 8.136, 12.324], [2.166, 9.54, 14.341], [3.65, 3.474, 14.654], [1.526, 2.695, 16.176], [3.839, 4.287, 16.486], [7.79, 9.608, 14.656], [1.726, 2.898, 14.027], [9.237, 0.995, 14.645], [0.111, 4.455, 14.502], [3.564, 7.971, 18.251]]}, "run_times": ["melt and quench of 2 cells with the learned potential PET-MAD, 64 runs (156 atoms): 1,876 to 5,556 s each on 4 vCPUs (AMD EPYC, Intel Xeon).", "r²SCAN relaxation, 128 runs (156 atoms): 100 to 693 s each on 16 vCPUs (AMD EPYC, Intel Xeon).", "HSE06 single point, 4 runs (156 atoms): 367 to 879 s each on 16 vCPUs (AMD EPYC, Intel Xeon)."]}